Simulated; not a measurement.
{"formula": "Zr2(PO4)2(SO4)", "space_group": "Cc", "property": "relaxed structure and formation energy", "method": {"name": "r²SCAN", "program": "dft", "known_error": "On oxides and halides in our tests, it missed measured formation enthalpies by 0.07 eV per atom and volumes by 1% on average. Its competing phases and elements may have used any of our builds. Put on one zero, their energies agreed within 0.13 meV per atom in nine of ten, but about one magnetic run in fifty ended in another state."}, "notes": ["A learned potential took the relaxation's first steps, and DFT finished it. No distortion of lower symmetry was looked for, except any that an order of spins or orbitals brings, so the crystal may be unstable against one.", "The hull is built from a list of measured and predicted phases of these elements, in the same method. Most of those were relaxed by a learned potential and then loosely by DFT, which in a few left the potential's cell as it was.", "In our tests the cohesive energies of 22 transition metals missed by 0.4 eV per atom on average, and a compound carries its elements' errors in proportion.", "A label such as Zr1 counts that element's sites, in the structure's order.", "The relaxed crystal is itself among the listed phases, one from the Materials Project.", "The gap in r²SCAN is typically 20 to 30% too narrow, by our tests."], "structure": {"cell": {"a": 15.466, "b": 8.898, "c": 9.216, "beta": 124.3}, "sites": [["Zr", "4a", 0, 0.2393, 0], ["Zr", "4a", 0.2169, 0.2518, 0.6483], ["P", "4a", 0.1085, 0.033, 0.8243], ["P", "4a", 0.2477, 0.3913, 0.3254], ["S", "4a", 0.4648, 0.1057, 0.8234], ["O", "4a", 0.0387, 0.1336, 0.853], ["O", "4a", 0.0355, 0.0635, 0.1614], ["O", "4a", 0.0579, 0.3274, 0.4793], ["O", "4a", 0.1487, 0.3231, 0.1654], ["O", "4a", 0.1763, 0.0676, 0.4838], ["O", "4a", 0.1766, 0.1316, 0.7917], ["O", "4a", 0.248, 0.3662, 0.4901], ["O", "4a", 0.2494, 0.4394, 0.7962], ["O", "4a", 0.3449, 0.3175, 0.3511], ["O", "4a", 0.3729, 0.1762, 0.8057], ["O", "4a", 0.4616, 0.0566, 0.348], ["O", "4a", 0.4633, 0.1311, 0.6653]], "relaxed_in": "r²SCAN", "before_relaxation": {"source": "a calculated one from the Materials Project", "space_group": "Cc", "cell": {"a": 15.564, "b": 8.968, "c": 9.302, "beta": 124.02}, "sites": [["Zr", "4a", 0, 0.2387, 0], ["Zr", "4a", 0.2112, 0.252, 0.6372], ["P", "4a", 0.1053, 0.0373, 0.8196], ["P", "4a", 0.2465, 0.3927, 0.3182], ["S", "4a", 0.4595, 0.1046, 0.8183], ["O", "4a", 0.0339, 0.1374, 0.8446], ["O", "4a", 0.0349, 0.0611, 0.1582], ["O", "4a", 0.0502, 0.3262, 0.4739], ["O", "4a", 0.1491, 0.3242, 0.1571], ["O", "4a", 0.1708, 0.0622, 0.4796], ["O", "4a", 0.1722, 0.1382, 0.7872], ["O", "4a", 0.2435, 0.3647, 0.4793], ["O", "4a", 0.2472, 0.4384, 0.7881], ["O", "4a", 0.3459, 0.3228, 0.3494], ["O", "4a", 0.3654, 0.1724, 0.7946], ["O", "4a", 0.4572, 0.0567, 0.3456], ["O", "4a", 0.4605, 0.1304, 0.6631]]}}, "values": {"formation_energy_eV_per_atom": -2.706, "energy_above_hull_meV_per_atom": 0, "cohesive_energy_eV_per_atom": 5.95, "band_gap_eV": 4.98, "gap_is_direct": false, "least_direct_gap_eV": 5.02, "density_g_per_cm3": 2.97, "volume_Å3_per_atom": 15.41, "magnetic_order": "none", "dimensions_of_bonding": 3, "is_polar": true, "nearest_neighbours_Å": {"S–O": 1.46, "P–O": 1.52, "Zr–O": 2.0}, "neighbours": {"Zr1 and Zr2": "6 O at 2.00 to 2.22 Å [ZrO₆ octahedron, uneven bonds, angles 85 to 97°]", "P1 and P2": "4 O at 1.52 to 1.54 Å", "S": "4 O (1 at 1.46, 2 at 1.47 and 1 at 1.48 Å)", "O1, O2, O4, O5, O6, O7, O8 and O9": "1 P at 1.52 to 1.54 Å and 1 Zr at 2.00 to 2.07 Å (P–O–Zr 153 to 162°)", "O3, O10, O11 and O12": "1 S at 1.46 to 1.48 Å and 1 Zr at 2.10 to 2.22 Å (S–O–Zr 150 to 158°)"}, "lowest_mixture_of_other_formulas": [{"formula": "Zr2O(PO4)2", "space_group": "Cmce", "share_of_atoms": 0.382, "formation_energy_eV_per_atom": -3.089, "structure_is_from": "the Materials Project"}, {"formula": "Zr(SO4)2", "space_group": "Pnma", "share_of_atoms": 0.324, "formation_energy_eV_per_atom": -2.044, "structure_is_from": "the Materials Project"}, {"formula": "ZrP2O7", "space_group": "P2_1/c", "share_of_atoms": 0.294, "formation_energy_eV_per_atom": -2.859, "structure_is_by_analogy": true}], "energy_above_that_mixture_meV_per_atom": -23}, "notes_on_the_results": {"notes": ["Through its 6 O, each Zr shares corners with 4 P and 2 S. Through its 4 O, each P shares corners with 4 Zr. Through its 4 O, S shares corners with 4 Zr.", "The formation energy is relative to ω-Zr (lower in r²SCAN than its usual form), black P (measured enthalpies usually start from red P or else from white P, which lies higher), orthorhombic S₈ and O₂ molecules.", "Another structure of this formula, one from the Materials Project in space group Pc, is level with the crystal, and its volume is about 4% smaller.", "No moments survive from a start with parallel spins.", "The band gap is indirect, from the zone-boundary point k = (1, 0, 0) to a point near k = (0.46, 0, −0.28). The least direct gap lies at a point near k = (0.08, 0.28, 0). Here k is in the reciprocal axes of the conventional cell."]}, "run_times": {"relaxation_and_ground_state": ["The learned potential PET-MAD, first guess at the structure, which DFT may not use (34 atoms): 22 s on 4 vCPUs (AMD EPYC).", "r²SCAN single point, 2 runs (34 atoms): 24 s (72 k-points) and 25 s (3×3×3 k-mesh, spin-polarised) on 16 vCPUs (AMD EPYC).", "r²SCAN relaxation (34 atoms, 3×3×3 k-mesh, 6 steps): 36 s on 16 vCPUs (AMD EPYC).", "r²SCAN single point with band energies, 3 runs (34 atoms, 24 k-points): from 24 s (bands at 10 k-points) to 36 s (bands at 66 k-points) on 16 vCPUs (AMD EPYC), summing to 89 s.", "Together these used 48 vCPU-minutes."]}}